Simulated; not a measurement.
{"formula": "BaAu2O4", "space_group": "I4_1/a", "property": "point defect", "of": {"defect": "interstitial Au"}, "method": {"name": "HSE06 supercell at one k-point, with the atoms held where r²SCAN left them after a search in PBEsol, and corrected for its size", "program": "VASP 6.6.1, with our DFT code for the band gap and the permittivities, and pydefect 0.10.1 for the correction", "known_error": "This sort of defect wasn't checked systematically, but donors' levels deeper than 0.1 eV were 0.3 eV from measured ones on average, and anion vacancies' 0.5 eV."}, "notes": ["Charges from +3 to −3 were calculated, in a supercell of 70 atoms whose images lie 10.3 Å apart. There, at one mean-value k-point, away from Γ, VASP relaxed 17 defect structures with PBEsol, and then, with r²SCAN, the best at each charge that the defect held. A relaxation stops, often at its first step in the second functional, once it is predicted to gain under 4 meV more in the first or 8 meV in the second, and that gain is counted. One that runs out of steps may have up to 50 meV left. The size correction (after Kumagai and Oba) uses a static permittivity of 9.5 to 11.4 by axis.", "Each charge's spin was chosen at a k-point that splits degenerate levels, and in PBEsol unless another came close there, so a higher one may be the true one. Only its likeliest places were calculated, so a lower one may have been missed. Only the nearest neighbours are listed, so longer bonds may be left out.", "The remaining notes are on the crystal's structure and ground state.", "In our tests on compounds of Rh, Ir, Pd, Pt or Au with oxygen or a halogen, the gap in r²SCAN was typically 30 to 50% narrower than HSE06's, which may itself be too wide."], "caution": "Some of these results are doubtful; see the notes after them.", "values": {"host_band_gap_eV": 3.1, "stable_charges": [1, 0], "further_charges_may_be_stable": true, "transition_levels": [{"charges": "+1/0", "above_valence_band_eV": 2.44, "below_conduction_band_eV": 0.66}]}, "structure": {"origin_choice": 2, "cell": {"a": 6.472, "c": 10.27}, "sites": [["Ba", "4a", 0, 0.25, 0.125], ["Au", "8d", 0, 0, 0.5], ["O", "16f", 0.1491, 0.0153, 0.3291]], "relaxed_in": "r²SCAN", "starting_structure": "a measured one from the Crystallography Open Database"}, "ground_state": {"method": "r²SCAN", "program": "our DFT code", "energy_above_hull_meV_per_atom": 0, "magnetic_order": "none"}, "notes_on_the_results": {"notes": ["VASP then ran HSE06 on six of the defect's structures and on the perfect cell, with the atoms held. Those are the states that were stable in r²SCAN or might become so, with any other spin that lay lowest in PBEsol but that neither of the two could hold, and the hybrid hasn't tested any other charge. The valence-band top is the perfect cell's highest level, moved by r²SCAN's step from its k-point to the true top, and the gap of 3.1 eV is HSE06's by our DFT code. These values leave out spin–orbit coupling, which narrows the ground state's gap by 0.09 eV.", "The study in r²SCAN has these doubts. At a charge of 0 the electron is loosely trapped. In our tests such ones came out up to 1.1 eV deeper than in HSE06, so that charge's energy and levels aren't settled. The closed shell at a charge of −1 came out unstable beside a stable open one, from whose structure it wasn't started. So a lower form or spin of it may have been missed, and its energy and levels aren't settled. A charge more negative than −1 would be unusual for this defect, and isn't counted. Its last electrons may be trapped on the host's atoms beside it. Whether a charge more negative than 0 is stable isn't known, since that turns on an energy that this method can't give. The hybrid ran only on its structures, so a level beside a charge of −1 and −2 isn't settled here either.", "As the Fermi level rises through the gap, the defect's charge seems to go from +1 to 0, then −2. (+1/0) lies 2.44 eV above the valence-band top and 0.66 eV below the conduction-band bottom. (0/−2) isn't settled, and came out 2.87 eV above the valence-band top and 0.23 eV below the conduction-band bottom. It takes more than one electron at once (negative U), and there the charge −1 lies 0.40 eV higher.", "Counting from the valence-band top, the study from r²SCAN's energies, in the same gap, has (+1/0) at 2.29 eV; (0/−2) unsettled at 2.88 eV. That study's energy at a charge of 0 isn't plain r²SCAN's, whose self-interaction tends to spread a carrier. The trapped electron's energy is taken from its orbital, as calculated in the same structure without that carrier. Not all of that study's levels are settled.", "At a charge of +1, it has 2 O at 2.00 Å, and one Ba atom has moved 0.9 Å away from it. At a charge of 0, with one unpaired electron and 48% of the atoms' spin on one Au, it has 2 O at 2.00 to 2.03 Å, and one Ba atom has moved 0.8 Å away from it. At a charge of −2, with one unpaired electron and 55% of the atoms' spin on two Au, it has 3 O at 2.08 to 2.35 Å and 1 Au at 2.51 Å, and one Au atom has moved 1.2 Å away from it.", "With self-interaction taken out, the study in r²SCAN traps an electron 0.81 eV from the conduction-band bottom, at a charge of 0. Methods can differ by half an eV or more on such a carrier, even on one structure.", "Where Au has a partly filled d or f shell, its levels are less sure, since its structures and spins come from semilocal functionals, and a hybrid too can misplace such a shell. That near the conduction-band bottom, and at so high a charge, (0/−2) may not lie in the gap at all, given the error of the correction for the cell's size.", "HSE06 often makes so wide a gap too narrow, by a few tenths of an eV or, in the widest, by over 2 eV, so levels may lie further from one edge or both than is given, and one just inside the true gap may be missed."]}, "run_times": {"this_property": ["Our DFT code, r²SCAN single point (14 atoms, 4×4×4 k-mesh): 10 s on 4 vCPUs (AMD EPYC).", "Our DFT code, HSE06 single point with band energies (14 atoms, 4×4×4 k-mesh, bands at 2 k-points): 59 s on 16 vCPUs (AMD EPYC).", "Our DFT code, r²SCAN single point with band energies (14 atoms, 5×5×5 k-mesh, bands at 4 k-points): 13 s on 4 vCPUs (AMD EPYC).", "Our DFT code, r²SCAN DFPT Γ-point phonons, permittivity and Born charges with their ground state (14 atoms, 75 k-points, further k-points of its own for the field's response): 1.7 min on 4 vCPUs (Intel Xeon Platinum 8375C).", "pydefect, finite-size charge corrections, 33 runs: 2 to 3 s each on 4 vCPUs, summing to 72 s.", "Its runs, timed or not, include those on the perfect crystal, and the semilocal search for the defect's structures."]}}